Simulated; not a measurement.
{"formula": "NiPd3", "space_group": "Cmcm", "property": "band gap", "method": {"name": "HSE06, without phonons or spin–orbit coupling", "program": "dft", "known_error": "In our tests HSE06 closed several narrow gaps, of up to 0.3 eV, and an optical one of 0.75 eV. A zero can also be false where the real crystal has a lower symmetry."}, "notes": ["The remaining notes are on the crystal's structure and ground state.", "r²SCAN can give a metal moments that are too large, or that the real one lacks, and can choose the wrong order."], "caution": "The crystal's structure or ground state is in some doubt; see the notes after the results.", "structure": {"cell": {"a": 7.533, "b": 7.823, "c": 3.832}, "sites": [["Ni", "4c", 0, 0.1268, 0.25], ["Pd", "4c", 0, 0.6244, 0.25], ["Pd", "8g", 0.238, 0.877, 0.25]], "relaxed_in": "r²SCAN", "starting_structure": "a calculated one from the Alexandria database"}, "values": {"band_gap_eV": 0.0}, "ground_state": {"method": "r²SCAN", "program": "dft", "energy_above_hull_meV_per_atom": 32, "band_gap_eV": 0.0, "magnetic_order": "ferromagnetic"}, "notes_on_the_results": {"notes": ["Neither spin has a gap at the Fermi level in HSE06.", "The remaining notes are on the crystal's structure and ground state.", "The crystal lies 32 meV per atom above another structure of this formula, one built by analogy with a form of NiPdPt₂, in space group P4/mmm.", "A distortion to a lower symmetry shifts atoms by up to 0.02 Å, which is averaged out in the structure that is given."]}, "run_times": {"this_property": ["HSE06 single point with band energies (8 atoms, 128 k-points, bands at 8 k-points, spin-polarised): 5.2 min on 16 vCPUs (AMD EPYC).", "HSE06 single point (8 atoms, 128 k-points, spin-polarised): 8.8 min on 16 vCPUs (AMD EPYC).", "Together these used 3.7 vCPU-hours."]}}